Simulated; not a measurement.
{"formula": "CsAg2InCl6", "space_group": "R3", "property": "band gap", "method": {"name": "HSE06, without phonons or spin–orbit coupling, but for the values that name the coupling", "program": "dft", "known_error": "In our tests on 80 compounds of Cu or Ag, HSE06 missed the measured gap by 0.35 eV on average, and was usually too narrow."}, "notes": ["Coordinates of k are in the reciprocal axes of the conventional cell."], "values": {"band_gap_eV": 3.07, "gap_type": "indirect", "valence_top_at": "zone-boundary point k = (0, 0.5, 1)", "conduction_bottom_at": "Γ", "least_direct_gap_eV": 3.15, "least_direct_gap_at": "Γ", "band_gap_with_spin_orbit_eV": 3.02}, "structure": {"cell": {"a": 6.921, "c": 19.296}, "sites": [["Cs", "3a", 0, 0, 0], ["Ag", "3a", 0, 0, 0.201], ["Ag", "3a", 0, 0, 0.7336], ["In", "3a", 0, 0, 0.5446], ["Cl", "9b", 0.0176, 0.3168, 0.4719], ["Cl", "9b", 0.135, 0.7924, 0.295]], "relaxed_in": "r²SCAN+rVV10", "starting_structure": "a calculated one from the Alexandria database"}, "ground_state": {"method": "r²SCAN+rVV10", "program": "dft", "energy_above_hull_meV_per_atom": 60, "band_gap_eV": 2.12, "magnetic_order": "none"}, "notes_on_the_results": {"notes": ["The gap with spin–orbit coupling is HSE06's, less the 0.05 eV that the coupling takes from the gap in r²SCAN on this structure."]}, "run_times": {"this_property": ["HSE06 single point with band energies (10 atoms, 50 k-points, bands at 3 k-points): 54 s on 16 vCPUs (Intel Xeon).", "r²SCAN single point, 2 runs (10 atoms): 9 s (50 k-points) and 23 s (196 k-points) on 4 vCPUs (Intel Xeon).", "r²SCAN single point with band energies, 3 runs (10 atoms, 50 k-points): from 11 s (bands at 7 k-points) to 22 s (bands at 41 k-points) on 4 vCPUs (Intel Xeon), summing to 47 s.", "r²SCAN+SOC single point with band energies (10 atoms, 50 k-points, with a search for the band edges over many further k-points): 38 s on 16 vCPUs (Intel Xeon).", "Together these used 30 vCPU-minutes.", "Of these, the runs added for a study of the band edges with spin–orbit coupling (methods run: r²SCAN, r²SCAN+SOC) used 15 vCPU-minutes.", "A calculation may also rest on runs that weren't added for it."]}}